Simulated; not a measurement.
{"formula": "NaSrBr2Cl", "space_group": "Cmcm", "property": "refractive index and optical absorption", "method": {"name": "r²SCAN+rVV10 by independent particles, moved to HSE06's gap, without excitons, local fields, phonons or spin–orbit coupling", "program": "dft", "known_error": "In our tests on 54 crystals with direct gaps over 1.2 eV, it missed the refractive index measured below the gap by 3% on average, while Abbe numbers were about a quarter too high, and absorption near the edge was often only half the measured."}, "notes": ["The onsets rest on HSE06's gap, which is too narrow in such halides, and leave out excitons, which lower a real edge and so take back part of that error. In our tests on five, that gap lay from 1.5 eV under the measured edge of absorption to 0.3 above it.", "The remaining notes are on the crystal's structure and ground state.", "The gap of a halide in r²SCAN+rVV10 is typically 25 to 35% too narrow, by our tests."], "caution": "Some of these results are doubtful; see the notes after them.", "structure": {"cell": {"a": 4.208, "b": 13.551, "c": 9.689}, "sites": [["Na", "4a", 0, 0, 0], ["Sr", "4c", 0, 0.2623, 0.25], ["Br", "8f", 0, 0.3545, 0.5637], ["Cl", "4c", 0, 0.9095, 0.25]], "relaxed_in": "r²SCAN+rVV10", "starting_structure": "a calculated one from the Alexandria database"}, "values": {"refractive_index_at_long_wavelengths": 1.76, "electronic_permittivity": 3.1, "refractive_index_at_589_nm": 1.79, "refractive_index_at_589_nm_by_polarisation": {"along a": 1.8, "along b": 1.77, "along c": 1.8}, "birefringence_at_long_wavelengths": 0.026, "birefringence_at_589_nm": 0.028, "abbe_number": 38, "onset_of_direct_absorption_at_1_per_μm_eV": 5.83, "onset_above_band_gap_eV": 0.15, "onset_of_direct_absorption_at_10_per_μm_eV": 6.45, "direct_absorption_at_589_nm_per_μm": 0, "efficiency_of_an_ideal_solar_cell_0.5_μm_thick_by_direct_absorption_percent": 0.0}, "ground_state": {"method": "r²SCAN+rVV10", "program": "dft", "energy_above_hull_meV_per_atom": 24, "magnetic_order": "none"}, "notes_on_the_results": {"notes": ["Every transition is moved up by 0.54 eV, which makes the least direct gap 5.68 eV, as in HSE06. That is also its band gap, to within 0.02 eV.", "The transition across r²SCAN+rVV10's least direct gap, at Γ, is allowed: its Kane energy 2|p|²/m is 2.26 eV, as a mean over polarisations (0.00 along a, 0.00 along b and 6.8 along c).", "Some polarisation reaches 1 per μm at 5.70 eV, and at 6.17 eV all of them do, a spread of 0.48 eV. By axis, it is first reached at 6.17 eV along a, 6.00 eV along b and 5.70 eV along c.", "Up to 13 eV, the mean ε₂, smoothed by 0.1 eV, has peaks of 6.3 at 8.0 eV and 3.4 at 12.0 eV.", "Spin–orbit coupling, which is left out, narrows the band gap by 0.07 eV, and may move the onsets by as much."]}, "run_times": {"this_property": ["HSE06 single point with band energies (10 atoms, 24 k-points, bands at 4 k-points): 10 s on 16 vCPUs (AMD EPYC).", "r²SCAN+rVV10 single point with independent-particle optics (10 atoms, 81 k-points, 100 bands, k·p interpolation between the k-points): 70 s on 4 vCPUs (Intel Xeon).", "r²SCAN+rVV10 single point with independent-particle optics (10 atoms, 81 k-points, 1 k-point for the optics, 38 empty bands): 33 s on 4 vCPUs (Intel Xeon).", "Together these used 9.5 vCPU-minutes."]}}